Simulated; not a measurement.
{"series": "Films of PtAl2 (fluorite) with diffuse faces", "what_changes": "the face and the current's direction", "about": "These values are gathered from the members' own records, and the series may have further members that aren't given here. A pair of members is compared in the methods that have both. The methods disagree on it if two put it in opposite orders, each by more than any stated margin, and it's otherwise too close to tell if one is within that margin. Signs are counted likewise. A percentage is null where the mean size is within the margin. Agreement between methods doesn't show that they're right.", "quantities": [{"quantity": "the resistivity at 10 nm and 295 K, in µΩ cm", "methods_and_checks": ["Plane-wave PAW DFT, on perfect crystals, each at its functional's own 0 K lattice. Each film or square line is a flawless single crystal at 295 K, with the bulk's bands, and with walls that are assumed to scatter every electron diffusely. Grain boundaries, liners, surface states and confinement are left out, so the narrowest widths only show that model's limit. It's solved in the relaxation-time approximation, in which each state takes the transport time of the nearest patch of the Fermi surface in the bulk's full Boltzmann solution for scattering by phonons. A mean is over 192 evenly spread orientations, as for long grains in series. This model passed its lab check on elemental metals' films. With diffuse faces the main method differed from 16 measured rises in resistivity of thin single-crystal films, of 6 elemental metals and nearly all from one laboratory, by 39% on average (12 too low), where our limit for passing is 50%, and gave about half of the one magnet's. It differed from 12 less certain values by a factor of 1.5 on average. An earlier study of this model missed a stricter limit on more films. Lines are unchecked. No compound has a firm check. The indices count a conventional cell whose a, b and c are 5.91, 5.91 and 5.91 Å."], "members": [{"member": "(001), with the current along [110]", "r²SCAN": 11.5, "PBEsol": 11.4, "RPBE": 12.2, "r²SCAN with spin–orbit coupling": 12.1}, {"member": "(001), with the current at right angles to [110]", "r²SCAN": 11.5, "PBEsol": 11.4, "RPBE": 12.2, "r²SCAN with spin–orbit coupling": 12.1}, {"member": "(110), with the current along [1-10]", "r²SCAN": 9.51, "PBEsol": 9.28, "RPBE": 9.97, "r²SCAN with spin–orbit coupling": 11.0}, {"member": "(110), with the current at right angles to [1-10]", "r²SCAN": 10.6, "PBEsol": 10.4, "RPBE": 11.1, "r²SCAN with spin–orbit coupling": 11.3}, {"member": "(111), with the current along [10-1]", "r²SCAN": 11.0, "PBEsol": 10.8, "RPBE": 11.5, "r²SCAN with spin–orbit coupling": 12.2}, {"member": "(111), with the current at right angles to [10-1]", "r²SCAN": 11.0, "PBEsol": 10.8, "RPBE": 11.5, "r²SCAN with spin–orbit coupling": 12.2}], "agreement": {"margin": 0.1, "all methods": {"on_each_member's_sign": {"agree": 6, "disagree": 0}, "on_each_pair's_order": {"agree": 9, "disagree": 0, "too_close_to_tell": 6}}, "PBEsol against r²SCAN": {"on_each_member's_sign": {"agree": 6, "disagree": 0}, "on_each_pair's_order": {"agree": 13, "disagree": 0, "too_close_to_tell": 2}, "mean_difference": -0.172, "mean_absolute_difference_as_percent_of_the_mean_size": 1.6, "mean_absolute_difference_in_changes_between_members_as_percent_of_their_mean_size": 7.5}, "RPBE against r²SCAN": {"on_each_member's_sign": {"agree": 6, "disagree": 0}, "on_each_pair's_order": {"agree": 13, "disagree": 0, "too_close_to_tell": 2}, "mean_difference": 0.56, "mean_absolute_difference_as_percent_of_the_mean_size": 5.2, "mean_absolute_difference_in_changes_between_members_as_percent_of_their_mean_size": 14.2}, "r²SCAN with spin–orbit coupling against r²SCAN": {"on_each_member's_sign": {"agree": 6, "disagree": 0}, "on_each_pair's_order": {"agree": 9, "disagree": 0, "too_close_to_tell": 6}, "mean_difference": 0.965, "mean_absolute_difference_as_percent_of_the_mean_size": 8.9, "mean_absolute_difference_in_changes_between_members_as_percent_of_their_mean_size": 53.4}}}]}